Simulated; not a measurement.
{"formula": "Y6FeSb2", "space_group": "P-62m", "property": "a calculation that gave no result", "of": {"calculation": "quasi-harmonic phonons", "settings": {"functional": "r2SCAN", "axes": true}}, "method": {"name": "quasi-harmonic phonons, for the crystal as relaxed in r²SCAN+rVV10", "program": "dft"}, "notes": ["The remaining notes are on the crystal's structure and ground state.", "r²SCAN puts the magnetic metals Cr, Fe and Co too low in energy beside many of their compounds, so one that has been made can seem unstable, most of all where that element is among its competing phases.", "r²SCAN+rVV10 can give a metal moments that are too large, or that the real one lacks, and can choose the wrong order."], "caution": "Some of these results are doubtful; see the notes after them.", "structure": {"cell": {"a": 8.225, "c": 4.175}, "sites": [["Y", "3f", 0.4041, 0, 0], ["Y", "3g", 0.7615, 0, 0.5], ["Fe", "1a", 0, 0, 0], ["Sb", "2d", "1/3", "2/3", 0.5]], "relaxed_in": "r²SCAN+rVV10", "starting_structure": "a measured one from the Crystallography Open Database"}, "ground_state": {"method": "r²SCAN+rVV10", "program": "dft", "energy_above_hull_meV_per_atom": 27, "magnetic_order": "antiferromagnetic"}, "notes_on_the_results": {"notes": ["The expansion isn't settled, since in at least one of its runs a moment ended 0.3 μB from its value in the relaxed crystal, because either the moments are delicate or that run settled in another magnetic state.", "The remaining notes are on the crystal's structure and ground state.", "In its magnetic order, a distortion shifts atoms by up to 0.06 Å, which is averaged out in the structure that is given."]}, "run_times": {"this_calculation": ["The learned potential PET-OMat, relaxation, and quasi-harmonic phonons in supercells (18-atom unit cell): 3.3 min on 4 vCPUs (AMD EPYC).", "r²SCAN+rVV10 single point, 41 runs (36 atoms, 42 k-points, spin-polarised): 2.5 to 12 min each on 16 vCPUs, summing to 4.4 h.", "Together these used 71 vCPU-hours."]}}